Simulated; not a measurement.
{"title": "A matched pair for the selective deposition of Al₂O₃: AlEt₃, with SiMe₃(NMe₂) as the inhibitor, on Cu(111) and on SiOCH", "precursor": "AlEt₃ [triethylaluminium]", "inhibitor": "SiMe₃(NMe₂) [(dimethylamino)trimethylsilane]", "co-reactant": "H₂O [water]", "series": ["Selective deposition: each precursor, after SiMe₃(NMe₂) [(dimethylamino)trimethylsilane], on two surfaces. The first is bare Cu(111), and the second is methylated amorphous SiO₂ (a model of SiOCH), with 2.8 Si–CH₃ and 1.4 OH per nm²"], "method": "Plane-wave PAW DFT, on periodic slabs. Learned potentials quenched any glass and proposed the poses and paths, and r²SCAN+rVV10 refined the lowest, so it gives the structures, bond lengths and charges. The other functionals' energies are single points on those structures, with hybrids only where the slab has a gap. A lower pose or path may exist, and only a few sorts of first reaction were searched. On a layer those were up to three sorts at what is left of the surface, and one attack on the inhibitor.", "known_errors": "Such calculations failed our test of whether they predict a measured selectivity. A kinetic rule, which we fixed beforehand, turned their energies into a call of growth on one surface, on the other, or with no selectivity. It was right for 22 of 50 published cases (44%), where always saying “no selectivity” is right for 25. Of the 25 selective cases it got 6 and had 3 backwards, and it called 9 of the other 25 selective. Where all the functionals agreed it was right for 19 of 38. On 24 further cases it got 11, as does that same guess. This tests the slabs, the energies and that rule together, and says nothing of any one energy's accuracy. The simpler comparisons of rates that are given here weren't tested themselves, and neither they nor the methods' agreement should be read as a forecast of whether or where a film grows. Each surface is one small, ideal patch, which is taken to stay as it is. A rate is that of the most reactive site that was found, however scarce, so a face with few such sites can seem as reactive as one with many. Steps, grain boundaries, dirt, later reactions, the precursor's decomposition in the gas and the growth of nuclei are left out, so a ratio of first steps' rates isn't a film's selectivity. This method's transition states missed our check against measurements: r²SCAN+rVV10 put 18 of 19, mostly of small molecules on silicon and metals, lower against the gas than experiments do, and was off by 0.38 eV on average (76% of their mean size, or 3.7 decades in a rate at 250 °C), and rev-vdW-DF2 by 0.30 eV (59%). A second check judged r²SCAN+rVV10's mean errors by pass marks that we fixed beforehand. Its measurements are mostly of small molecules, and its desorptions mostly of weakly bound ones, near 200 K. The 55 free-energy barriers to desorption from metals were 22% off, mostly too high, which passes, but is no better than guessing one value for all (rev-vdW-DF2 was 30% off, mostly too low, and misses). Without Au and Ag r²SCAN+rVV10's error is 32%, which would miss. The 31 on bare oxides and graphite were 18% off, which passes (rev-vdW-DF2 was 29% off, and misses). The 20 prefactors of desorption were 1.5 decades off, mostly too high, which only just passes, but is no better than guessing one value for all. The 16 free-energy barriers to a first reaction on metals were 26% off, mostly too low, which misses (rev-vdW-DF2 was 26% off, mostly too low, and misses). The 14 free-energy barriers to a layer's decomposition on metals were 51% off, mostly too high, which misses, and is no better than guessing one value for all (rev-vdW-DF2 was 50% off, and misses). The worst was four times too high, in a perfect layer that left its fragments no free site, and 3 more layers gave no value. The 10 chances that a precursor reacts at a collision were 4.2 decades off, too high in 8, which misses, and is no better than guessing one value for all (rev-vdW-DF2 was 4.0 decades off, too high in 8, and misses). About half of those references are our estimates from the dose that saturates a face, whereas the calculation is for its best site. The 12 chances that H₂ or CH₄ reacts at a collision with a metal were 1.6 decades off, too high in 12, which passes (rev-vdW-DF2 was 1.0 decades off, too high in 10, and passes). The 43 full layers' densities were 27% off, which misses. On metals the outcome was right for 42 of 43 molecules that react on heating, and 18 of 27 that leave whole, which misses. Another 5 of its slowest cases hadn't ended. No rate was checked for a precursor of Mo, Ru or Hf, on a native oxide, or for any precursor on a layer. The SiOCH slab may not be in its lowest form. ", "definitions": "Energies are electronic ones, in eV, with no zero-point term. A binding energy, a top and a reaction energy count from the surface and the molecule apart, and are negative where they lie lower. A reaction's top is its highest saddle, or what stands in for one, and its products may lie higher still. Its barrier is that top above the whole molecule's bound state, as it's given. No barrier was searched between that state and the gas or a path's start, so the desorption barrier is taken as the binding's size. A reaction's values are those of the site where its path was followed, and its product may lie lower at another. A table of the fastest reaction's rates takes each method's own fastest at each temperature. But on a layer each reaction's way in from the gas was followed too, and gives the top where it's the harder step. A layer's loss counts from the intact layer, with any co-reactant apart. It's that of one of the better-held molecules, so a weaker one may go sooner, and the last ones later. A method that has no value for it is given r²SCAN+rVV10's in the fates. Those and the uptakes are a freshly dosed layer's, before any co-reactant. A star marks what is bound to the surface, and ·H a molecule or ligand that has taken up a hydrogen.", "rates": {"about": "Rates are by transition-state theory, from each named method's energies on r²SCAN+rVV10's structures, with a value for each temperature. The spread is the range of the methods' logarithms. rev-vdW-DF2 and optB88-vdW are close kin, so their agreement shows little. Gases are ideal, with their translation, rigid rotation, symmetry number and spin. Calculated vibrations are r²SCAN+rVV10's harmonic ones, of the whole molecule and of the surface's light atoms that it engages. A small imaginary one counts as real, and any under 50 cm⁻¹ is raised to that. Estimated vibrations come from a rule of ours, which turns a gas's rigid motions into soft vibrations and is fitted to calculated ones, so their prefactors are only typical ones. On 919 calculated states, most of them outside that fit, it misses the free energy's thermal part by 12% on average (about 13-fold in a rate at 280 °C), and by far more with bulky ligands, so it's shifted to match a like calculated state where there is one. For a bulky precursor that is bonded or reacting on an insulator's layer, that shift instead comes from fits of ours to how tightly its structure is held, made on about 4,000 calculated states. With each face left out in turn, they miss those states' thermal part by 5% on average (about threefold in a rate at 250 °C). They're less sure in the most crowded states, and at a top that is no saddle. Every site is taken to cover 0.2 nm², to match the calculated one, to ignore its neighbours and to trap each molecule that strikes it while it's empty. Desorption follows from that by detailed balance. “At once” marks a constant over kT/h, about 10¹³ s⁻¹, where this theory fails and no spread is given. A reaction's rate is how fast an unreacted site is converted for good, if that were its only reaction. A product can fall back until its by-product leaves, or until a further step uses it up, which is assumed to take a second. Only the time that a site spends unreacted is counted, so a rate can exceed that step's. A layer's group that leaves as a molecule counts as lost only once it's in the gas. An H atom that splits off an arriving molecule on a metal is assumed not to return. The rate includes the wait for a molecule, so it can't exceed the collisions, and methods that all reach that limit may still differ on the barrier. Tunnelling, other conformers and a weakly bound molecule's free gliding are left out, so the spread isn't the whole error. These are single steps on an ideal face, and not rates of growth.", "celsius": [150, 250, 350], "pressures_Pa": {"precursor": 10, "inhibitor": 100, "co-reactant": 100}}, "surfaces": {"Cu(111)": {"is": "bare Cu(111)", "work_function_eV": {"r²SCAN+rVV10": 4.93}}, "SiOCH": {"is": "methylated amorphous SiO₂ (a model of SiOCH), with 2.8 Si–CH₃ and 1.4 OH per nm²", "note": "This is one patch of 1.5 nm² of one glass, whose sites differ from each other and from other patches'. It has strained small rings, and hollows about 5 Å deep. Its methyls are all on top, where a real low-k film also has them inside, and often pores.", "slab's_band_edges_from_the_vacuum_eV": {"r²SCAN+rVV10": {"highest_filled": -7.73, "lowest_empty": -1.43}, "HSE06-D3(BJ)": {"highest_filled": -8.57, "lowest_empty": -1.24}}}}, "precursor_on_the_clean_surfaces": {"Cu(111)": {"cell": "0.88 nm², 64 atoms before the gas, 4×4 k-points and 510 eV", "doubts": ["Some of these results are doubtful; see the notes after them."], "whole_molecule": {"held_by": "3 bonds between its Al and the face's Cu and 1 bond between its C and the face's Cu", "shortest_distances_Å": {"its Al to the face's Cu": 2.53, "its C to the face's Cu": 2.18}, "its_most_stretched_bond": "Al–C, by 11%", "binding_energy_eV": {"r²SCAN+rVV10": -1.45, "rev-vdW-DF2": -1.02, "optB88-vdW": -1.1, "spread": "0.43 eV (30%)"}, "vibrations": "calculated", "desorption": {"log10_prefactor_per_second_at_250_C": 18.4, "log10_rate_constant_per_second": {"r²SCAN+rVV10": [1.6, 4.8, 7.0], "rev-vdW-DF2": [6.7, 9.0, 10.5], "optB88-vdW": [5.8, 8.2, 9.8], "spread": [5.1, 4.2, 3.5]}}}, "fastest_reaction_by_r²SCAN+rVV10_at_250_C": {"equation": "AlEt₃ → C₆H₁₄Al* + H*, by C–H scission", "doubts": ["Some of these results are doubtful; see the notes after them."], "sort": "scission of one of its C–H bonds", "lengths_at_its_top_Å": {"C–H, parting": 2.58}, "bader_charge_of_the_gas's_atoms_at_its_end_e": -0.46, "barrier_eV": {"r²SCAN+rVV10": 0.97, "rev-vdW-DF2": 0.94, "optB88-vdW": 0.93, "spread": "0.04 eV (4%)"}, "top_eV": {"r²SCAN+rVV10": -0.47, "rev-vdW-DF2": -0.08, "optB88-vdW": -0.17, "spread": "0.39 eV (83%)"}, "reaction_energy_eV": {"r²SCAN+rVV10": -1.15, "rev-vdW-DF2": -0.59, "optB88-vdW": -0.58, "spread": "0.57 eV (50%)"}, "vibrations": "calculated", "log10_prefactor_per_second_at_250_C": 13.3, "notes_on_the_results": {"doubts": ["By r²SCAN+rVV10 at 250 °C its H could return within a second, so its rate holds only if that H is carried off.", "On its path the molecule comes near its periodic image, so the values include that contact.", "Its reaction energy is that of a lower form of the product, to which no way was calculated."]}}, "log10_rate_of_the_fastest_reaction_per_site_per_second": {"r²SCAN+rVV10": [3.3, 4.2, 3.7], "rev-vdW-DF2": [1.5, 1.0, 0.7], "optB88-vdW": [2.5, 1.8, 1.4], "spread": [1.8, 3.2, 3.0]}, "other_reactions": [{"equation": "AlEt₃ → AlEt₂* + Et*", "doubts": ["Some of these results are doubtful; see the notes after them."], "r²SCAN+rVV10": {"top_eV": -1.3, "reaction_energy_eV": -1.42}, "notes_on_the_results": {"doubts": ["At 250 °C its product mostly falls back.", "On its path the molecule comes near its periodic image, so the values include that contact."]}}], "notes_on_the_results": {"doubts": ["The bound molecule comes within 2.8 Å of its periodic image, so its energy includes that contact."]}}, "SiOCH": {"cell": "1.45 nm², 109 atoms before the gas, 1×1 k-points and 540 eV", "whole_molecule": {"held_by": "1 bond between its Al and the face's O", "shortest_distances_Å": {"its Al to the face's O": 2.02}, "bader_charge_of_the_bound_molecule_e": 0.03, "binding_energy_eV": {"r²SCAN+rVV10": -1.1, "rev-vdW-DF2": -0.96, "optB88-vdW": -1.21, "HSE06-D3(BJ)": -1.16, "ωB97M-V": -1.13, "spread": "0.25 eV (23%)"}, "vibrations": "calculated", "desorption": {"log10_prefactor_per_second_at_250_C": 19.2, "log10_rate_constant_per_second": {"r²SCAN+rVV10": [7.3, 11.1], "rev-vdW-DF2": [9.0, 11.0, 12.3], "optB88-vdW": [6.1, 8.6, 10.3], "HSE06-D3(BJ)": [9.1, 10.7], "ωB97M-V": [7.0, 9.4, 10.9]}}}, "fastest_reaction_by_r²SCAN+rVV10_at_250_C": {"equation": "O–H* + AlEt₃ → O–AlEt₂* + C₂H₆", "sort": "exchange of its Et with the face's O–H", "lengths_at_its_top_Å": {"O–H, parting": 1.1, "Al–C, parting": 2.08, "H–C, forming": 1.6, "Al–O, forming": 1.94}, "barrier_eV": {"r²SCAN+rVV10": 0.31, "rev-vdW-DF2": 0.27, "optB88-vdW": 0.29, "HSE06-D3(BJ)": 0.33, "ωB97M-V": 0.44, "spread": "0.17 eV (55%)"}, "top_eV": {"r²SCAN+rVV10": -0.79, "rev-vdW-DF2": -0.69, "optB88-vdW": -0.91, "HSE06-D3(BJ)": -0.83, "ωB97M-V": -0.69, "spread": "0.22 eV (28%)"}, "reaction_energy_with_the_by_product_in_the_gas_eV": {"r²SCAN+rVV10": -2.14, "rev-vdW-DF2": -2.04, "optB88-vdW": -2.21, "HSE06-D3(BJ)": -2.14, "ωB97M-V": -2.15, "spread": "0.17 eV (8%)"}, "the_same_with_the_product_settled_to_a_lower_form_which_the_rates_do_not_use_eV": {"r²SCAN+rVV10": -2.35, "rev-vdW-DF2": -2.25, "optB88-vdW": -2.47, "HSE06-D3(BJ)": -2.38, "ωB97M-V": -2.37, "spread": "0.22 eV (9%)"}, "desorption_barrier_of_the_by_product_eV": {"r²SCAN+rVV10": 0.47, "rev-vdW-DF2": 0.4, "optB88-vdW": 0.54, "HSE06-D3(BJ)": 0.48, "ωB97M-V": 0.49, "spread": "0.14 eV (30%)"}, "vibrations": "calculated", "log10_prefactor_per_second_at_250_C": 13.2}, "log10_rate_of_the_fastest_reaction_per_site_per_second": {"r²SCAN+rVV10": [4.4, 4.3, 4.1], "rev-vdW-DF2": [4.4, 4.2, 3.6], "optB88-vdW": [4.4, 4.3, 4.3], "HSE06-D3(BJ)": [4.4, 4.3, 4.2], "ωB97M-V": [4.4, 4.2, 3.6], "spread": [0.0, 0.1, 0.7]}}}, "inhibitor_on_the_clean_surfaces": {"Cu(111)": {"cell": "0.88 nm², 64 atoms before the gas, 4×4 k-points and 510 eV", "whole_molecule": {"held_by": "no bond or hydrogen bond, going by distances", "shortest_distances_Å": {"its N to the face's Cu": 2.36}, "its_most_stretched_bond": "Si–N, by 4%", "bader_charge_of_the_bound_molecule_e": 0.0, "binding_energy_eV": {"r²SCAN+rVV10": -0.93, "rev-vdW-DF2": -0.66, "optB88-vdW": -0.81, "spread": "0.27 eV (29%)"}, "vibrations": "calculated", "desorption": {"log10_prefactor_per_second_at_250_C": 18.0, "log10_rate_constant_per_second": {"r²SCAN+rVV10": [7.8, 9.7, 11.0], "rev-vdW-DF2": [11.0, 12.4, "at once"], "optB88-vdW": [9.2, 10.9, 12.0], "spread": [3.2, 2.7, null]}}}, "fastest_reaction_by_r²SCAN+rVV10_at_250_C": {"equation": "SiMe₃(NMe₂) → C₅H₁₄NSi* + H*, by C–H scission", "doubts": ["Some of these results are doubtful; see the notes after them."], "sort": "scission of one of its C–H bonds", "lengths_at_its_top_Å": {"C–H, parting": 2.1}, "bader_charge_of_the_gas's_atoms_at_its_end_e": -0.26, "barrier_eV": {"r²SCAN+rVV10": 0.96, "rev-vdW-DF2": 0.87, "optB88-vdW": 0.94, "spread": "0.09 eV (9%)"}, "top_eV": {"r²SCAN+rVV10": 0.03, "rev-vdW-DF2": 0.21, "optB88-vdW": 0.13, "spread": "0.18 eV"}, "reaction_energy_eV": {"r²SCAN+rVV10": -0.37, "rev-vdW-DF2": -0.09, "optB88-vdW": -0.17, "spread": "0.28 eV (76%)"}, "vibrations": "calculated", "log10_prefactor_per_second_at_250_C": 13.2, "notes_on_the_results": {"doubts": ["By r²SCAN+rVV10 at 250 °C its H could return within a second, so its rate holds only if that H is carried off."]}}, "log10_rate_of_the_fastest_reaction_per_site_per_second": {"r²SCAN+rVV10": [0.8, 0.7, 0.7], "rev-vdW-DF2": [-1.3, -1.0, -0.8], "optB88-vdW": [-0.3, -0.2, -0.1], "spread": [2.1, 1.7, 1.5]}, "other_reactions": [{"equation": "SiMe₃(NMe₂) → SiMe₃* + NMe₂*", "r²SCAN+rVV10": {"top_eV": 0.87, "reaction_energy_eV": -0.45}}]}, "SiOCH": {"cell": "1.45 nm², 109 atoms before the gas, 1×1 k-points and 540 eV", "whole_molecule": {"held_by": "1 hydrogen bond between its N and the face's H", "shortest_distances_Å": {"its N to the face's H": 1.68}, "bader_charge_of_the_bound_molecule_e": 0.08, "binding_energy_eV": {"r²SCAN+rVV10": -0.84, "rev-vdW-DF2": -0.79, "optB88-vdW": -0.98, "HSE06-D3(BJ)": -0.88, "ωB97M-V": -0.82, "spread": "0.19 eV (23%)"}, "vibrations": "calculated", "desorption": {"log10_prefactor_per_second_at_250_C": 18.2, "log10_rate_constant_per_second": {"r²SCAN+rVV10": [9.3, 11.0, 12.2], "rev-vdW-DF2": [9.9, 11.5, 12.6], "optB88-vdW": [9.7, 11.0], "HSE06-D3(BJ)": [8.8, 10.6, 11.8], "ωB97M-V": [9.5, 11.2, 12.3]}}}, "fastest_reaction_by_r²SCAN+rVV10_at_250_C": {"equation": "O–H* + SiMe₃(NMe₂) → O–SiMe₃* + HNMe₂", "sort": "exchange of its NMe₂ with the face's O–H", "lengths_at_its_top_Å": {"O–H, parting": 1.65, "H–N, forming": 1.05, "Si–O, forming": 2.31}, "barrier_eV": {"r²SCAN+rVV10": 0.56, "rev-vdW-DF2": 0.52, "optB88-vdW": 0.49, "HSE06-D3(BJ)": 0.58, "ωB97M-V": 0.5, "spread": "0.09 eV (16%)"}, "top_eV": {"r²SCAN+rVV10": -0.28, "rev-vdW-DF2": -0.27, "optB88-vdW": -0.49, "HSE06-D3(BJ)": -0.3, "ωB97M-V": -0.32, "spread": "0.22 eV (79%)"}, "reaction_energy_with_the_by_product_in_the_gas_eV": {"r²SCAN+rVV10": -1.0, "rev-vdW-DF2": -0.93, "optB88-vdW": -1.06, "HSE06-D3(BJ)": -1.07, "ωB97M-V": -1.02, "spread": "0.14 eV (14%)"}, "desorption_barrier_of_the_by_product_eV": {"r²SCAN+rVV10": 0.41, "rev-vdW-DF2": 0.4, "optB88-vdW": 0.57, "HSE06-D3(BJ)": 0.46, "ωB97M-V": 0.45, "spread": "0.17 eV (41%)"}, "vibrations": "calculated"}, "log10_rate_of_the_fastest_reaction_per_site_per_second": {"r²SCAN+rVV10": [0.6, 0.3, 0.0], "rev-vdW-DF2": [0.5, 0.2, 0.0], "optB88-vdW": [3.0, 2.2, 1.7], "HSE06-D3(BJ)": [0.8, 0.4, 0.2], "ωB97M-V": [1.1, 0.6, 0.4], "spread": [2.5, 2.0, 1.7]}}}, "inhibitor_layers": {"Cu(111)": {"form": "a layer of SiC₅H₁₄N from SiMe₃(NMe₂), held by C–Cu bonds (SiMe₃(NMe₂) → SiC₅H₁₄N* + ½ H₂)", "height_Å": 6.2, "bonds_to_the_face": {"C–Cu": {"for_each_molecule": 1.5, "mean_Å": 2.17}, "N–Cu": {"for_each_molecule": 0.2, "mean_Å": 2.19}}, "share_of_the_face_hidden_from_above": 0.98, "widest_opening_from_above_Å": 0.5, "widest_opening_with_one_missing_Å": 5.2, "energy_of_adding_the_first_eV": {"r²SCAN+rVV10": -0.1, "rev-vdW-DF2": 0.21, "optB88-vdW": 0.15, "spread": "0.31 eV (310%)"}, "notes_on_the_results": {"doubts": ["By r²SCAN+rVV10 this form wouldn't be taken up in 100 s at 100 Pa and then stay for a second, between 100 and 300 °C, so the layer may not form.", "At 200 °C, with the inhibitor at 100 Pa and what it gives off at 0.1 Pa, this layer's free energy is about 2.2 eV a cell above that of the clean face, by r²SCAN+rVV10 and a lone molecule's thermal terms. So it would fill only with more of the inhibitor, or less of that gas."]}}, "SiOCH": {"form": "a layer of SiC₃H₉ from SiMe₃(NMe₂), held by Si–O bonds, in place of some of the face's H (SiMe₃(NMe₂) + H* → SiC₃H₉* + C₂H₇N)", "doubts": ["Some of these results are doubtful; see the notes after them."], "molecules_in_the_cell": 1, "molecules_per_nm2": 0.7, "height_Å": 3.1, "bonds_to_the_face": {"Si–O": {"for_each_molecule": 1.0, "mean_Å": 1.65}}, "share_of_the_face_hidden_from_above": 0.2, "widest_opening_from_above_Å": 10.4, "face's_protons_left_in_the_cell": {"O–H": 1}, "energy_of_adding_the_first_eV": {"r²SCAN+rVV10": -1.0, "rev-vdW-DF2": -0.94, "optB88-vdW": -1.09, "HSE06-D3(BJ)": -1.1, "ωB97M-V": -1.03, "spread": "0.16 eV (16%)"}, "loss_by_H₂O": {"equation": "C₃H₉Si* + H₂O → C₃H₁₀OSi + H*", "top_eV": {"r²SCAN+rVV10": 1.09, "rev-vdW-DF2": 1.06, "optB88-vdW": 1.05, "HSE06-D3(BJ)": 1.21, "ωB97M-V": 1.15, "spread": "0.16 eV (15%)"}, "reaction_energy_with_the_by_product_in_the_gas_eV": {"r²SCAN+rVV10": 0.47, "rev-vdW-DF2": 0.47, "optB88-vdW": 0.61, "HSE06-D3(BJ)": 0.63, "ωB97M-V": 0.54, "spread": "0.16 eV (34%)"}, "vibrations": "calculated", "log10_rate_per_molecule_per_second": {"r²SCAN+rVV10": [-12.8, -10.2, -8.4], "rev-vdW-DF2": [-12.5, -9.9, -8.2], "optB88-vdW": [-12.2, -9.7, -8.0], "HSE06-D3(BJ)": [-14.2, -11.3, -9.4], "ωB97M-V": [-13.4, -10.7, -8.9], "spread": [2.0, 1.6, 1.4]}}, "notes_on_the_results": {"doubts": ["The layer that we call full hides 20% of the face, not counting the face's own groups, and has an opening 10.4 Å wide. One more molecule can be added, and only our criterion on its energy stops the layer there."]}}}, "precursor_on_a_full_layer": {"Cu(111)": "It wasn't calculated, since this layer isn't shown to stay at any of these temperatures, by any of the methods.", "SiOCH": {"cell": "1.45 nm², with 121 atoms in the slab and its layer, 1×1 k-points and a cutoff of 540 eV", "whole_molecule": {"held_by": "bonding of its Al to the face's O", "shortest_distances_Å": {"its Al to the face's O": 2.11}, "height_of_its_Al_above_the_undisturbed_layer's_highest_heavy_atom_Å": -1.3, "bader_charge_of_the_bound_molecule_e": 0.03, "binding_energy_eV": {"r²SCAN+rVV10": -0.82, "rev-vdW-DF2": -0.66, "optB88-vdW": -0.92, "HSE06-D3(BJ)": -0.82, "ωB97M-V": -0.91, "spread": "0.26 eV (32%)"}, "vibrations": "estimated", "desorption": {"log10_prefactor_per_second_at_250_C": 19.0, "log10_rate_constant_per_second": {"r²SCAN+rVV10": [10.7, 12.4, "at once"], "rev-vdW-DF2": [12.6, "at once", "at once"], "optB88-vdW": [11.4, 12.6], "HSE06-D3(BJ)": [12.4, "at once"], "ωB97M-V": [9.7, 11.5, 12.7]}}}, "fastest_reaction_by_r²SCAN+rVV10_at_250_C": {"equation": "O–H* + AlEt₃ → O–AlEt₂* + C₂H₆", "sort": "exchange of its Et with the face's O–H", "lengths_at_its_top_Å": {"O–H, parting": 1.17, "Al–C, parting": 2.12, "H–C, forming": 1.55, "Al–O, forming": 1.95}, "reaction_energy_with_the_by_product_in_the_gas_eV": {"r²SCAN+rVV10": -1.42, "rev-vdW-DF2": -1.27, "optB88-vdW": -1.45, "HSE06-D3(BJ)": -1.36, "ωB97M-V": -1.48, "spread": "0.21 eV (15%)"}, "desorption_barrier_of_the_by_product_eV": {"r²SCAN+rVV10": 0.31, "rev-vdW-DF2": 0.31, "optB88-vdW": 0.45, "HSE06-D3(BJ)": 0.37, "ωB97M-V": 0.35, "spread": "0.14 eV (45%)"}, "vibrations": "calculated and estimated", "log10_prefactor_per_second_at_250_C": 12.6}, "log10_rate_of_the_fastest_reaction_per_site_per_second": {"rev-vdW-DF2": [-9.2, -7.9, -7.0], "optB88-vdW": [-7.2, -6.3, -5.6], "HSE06-D3(BJ)": [-8.4, -7.2, -6.4], "ωB97M-V": [-8.8, -7.5, -6.7]}, "other_reactions": [{"equation": "O–[C₃H₉Si]* + AlEt₃ → O–AlEt₂* + [C₃H₉Si]Et, where the inhibitor's group is in square brackets", "r²SCAN+rVV10": {"reaction_energy_with_the_by_product_in_the_gas_eV": -0.68}}]}}, "precursor_on_a_layer_with_one_molecule_missing": {"Cu(111)": "It wasn't calculated, since this layer isn't shown to stay at any of these temperatures, by any of the methods.", "SiOCH": "The cell holds one molecule, so this is the clean surface."}, "comparison": {"about": "These are calculated steps on ideal slabs, and no forecast of whether or where a film grows, even where the methods agree. A rule that we built on such steps called 22 of 50 published cases of selective deposition rightly (44%), where always saying “no selectivity” gets 25. What follows comes from the same states as the rates above. The precursor's uptake is how often an empty site gains it for at least a second. Where the bound molecule stays that long, every collision is assumed to count, less any that a calculated saddle before that state turns back. Otherwise it's the collisions times the chance of its likeliest reaction that leaves its central atom there. It has a range where a product can fall back or carry that atom off, or where the whole molecule, if it ignored its neighbours, would fill most sites but leaves within a second, as the further step that uses that state up takes a second or no time. Where r²SCAN+rVV10 has a by-product leave within that second, its calculated exit is the further step, and gives no range. By our own criterion the inhibitor stays where a lone molecule takes the layer's form within 100 s at 100 Pa, and then can't return to the gas within a second. A form that loses an H to a metal, or an acidic one to a bare metallic nitride's N or a metal's adsorbed O (whose hop to the metal is assumed), stays instead unless it's over 0.2 eV uphill in free energy, with that H adsorbed or gone as H₂ at 0.1 Pa, and always where we lack the H's energy. The layer is then taken to be complete, unless heat removes one of its molecules, or takes one over the top of a scission on a metal (other than a β hydrogen's), within a second, which may only thin it, and the precursor then has no rate. Nor has it where a form that wouldn't last crosses such a top, or loses one of two fragments other than H, sooner than it returns to the gas. Otherwise, where no form stays the surface is taken to be clean, though a few molecules may still break there, and where only another form does, whose layer wasn't calculated, the precursor has no rate. A layer is full by our own cut-off on what a further molecule gains, and a missing molecule's site is as it was before the inhibitor came. Further bonds, cross-links and reactions of a molecule's leftover ligands are left out, and only a few sorts of loss were searched. A form that has given off a by-product is assumed not to return, though on a hydroxylated oxide it might, by taking a neighbouring OH's proton.", "the_inhibitor's_fate": {"Cu(111)": {"r²SCAN+rVV10": ["doesn't stay", "doesn't stay", "doesn't stay"], "rev-vdW-DF2": ["doesn't stay", "doesn't stay", "doesn't stay"], "optB88-vdW": ["doesn't stay", "doesn't stay", "doesn't stay"]}, "SiOCH": {"note": "These leave out its decomposition, which has no calculated rate.", "r²SCAN+rVV10": ["stays", "stays", "stays"], "rev-vdW-DF2": ["stays", "stays", "stays"], "optB88-vdW": ["stays", "stays", "stays"], "HSE06-D3(BJ)": ["stays", "stays", "stays"], "ωB97M-V": ["stays", "stays", "stays"]}}, "log10_of_the_precursor's_uptake_on_Cu(111)_over_that_on_SiOCH": {"without the inhibitor": {"r²SCAN+rVV10": [0.0, -0.1, -0.3], "rev-vdW-DF2": ["-2.9 to 0.0", "-3.2 to 0.2", "-2.9 to 0.7"], "optB88-vdW": ["-1.9 to 0.0", "-2.5 to 0.0", "-2.9 to 0.0"], "spread": [2.9, 3.1, 2.6]}}, "at_250_C": {"the inhibitor": "By r²SCAN+rVV10, on Cu(111) the inhibitor doesn't stay, and on SiOCH it stays. On SiOCH one more molecule would still lower the free energy, by about 0.4 eV, so a real layer may be denser, and may block better. On SiOCH the layer that we call full hides only 20% of the face, not counting any groups of the face's own. On SiOCH no rate is given for the layer's loss by heat.", "without the inhibitor": "By r²SCAN+rVV10, on Cu(111) the precursor is taken up by reacting (AlEt₃ → C₆H₁₄Al* + H*, by C–H scission), at about 10^4 s⁻¹. On Cu(111) that holds only if the H that it loses doesn't return. On SiOCH the precursor is taken up by reacting (O–H* + AlEt₃ → O–AlEt₂* + C₂H₆), at about 10^4 s⁻¹. Its calculated uptake is within tenfold on the two by r²SCAN+rVV10, but left undecided between the two by rev-vdW-DF2 and optB88-vdW. It's over 1 s⁻¹ on both by all 3 methods."}}, "run_times": {"about": "Measured hours of all the calculations that this pair draws on, most of which other records share. A card is a GPU.", "programs": ["dft", "dft", "PET-MAD-S 1.6.0", "simple-dftd3 1.7"], "r²SCAN+rVV10": {"core_hours": 1058.44}, "rev-vdW-DF2": {"core_hours": 57.95}, "optB88-vdW": {"core_hours": 70.53}, "HSE06-D3(BJ)": {"core_hours": 17.43, "card_hours": 0.09}, "ωB97M-V": {"core_hours": 68.8, "card_hours": 0.16}, "searches, and other runs": {"core_hours": 281.19, "card_hours": 0.12}}}